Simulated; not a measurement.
{"formula": "Ba2YRhO6", "space_group": "Fm-3m", "property": "magnetic ordering temperature, exchange couplings and magnons", "method": {"name": "r²SCAN linear response, with a classical Monte Carlo", "program": "The DFT code and UppASD 6.0.2"}, "notes": ["These values belong to the calculated collinear order, which may well not be the real one, and another order would have others.", "The spins are turned slightly, with all the electrons free to relax, and the energy is mapped on E = −Σ J e·e over pairs of unit vectors, so a positive J favours parallel spins.", "The Curie–Weiss temperature is much rougher than an ordering temperature, and can have the wrong sign where couplings compete.", "A coupling's neighbours are the number of such pairs that an atom of its first site has, on average.", "The remaining notes are on the crystal's structure and ground state.", "Without a U, r²SCAN can turn an insulating oxide or halide with moments into a metal.", "r²SCAN can give a metal moments that are too large, or that the real one lacks, and can choose the wrong order."], "caution": "Some of these results are doubtful; see the notes after them.", "values": {"curie_temperature_K": 252, "mean_field_temperature_K": 325, "curie_weiss_temperature_K": 325, "model_keeps_the_order": true, "magnon_bandwidth_meV": 117, "spin_wave_stiffness_meV_Å2": 423, "exchange_stiffness_pJ_per_m": 2.3, "mean_spins_with_what_they_induce_μB": {"Rh": 2.0}, "chief_couplings": [{"pair": "Rh–Rh", "distance_Å": 5.89, "neighbours": 12, "J_meV": 7.58}, {"pair": "Rh–Rh", "distance_Å": 8.33, "neighbours": 6, "J_meV": -0.56}, {"pair": "Rh–Rh", "distance_Å": 10.21, "neighbours": 24, "J_meV": -0.12}]}, "structure": {"cell": {"a": 8.334}, "sites": [["Ba", "8c", 0.25, 0.25, 0.25], ["Y", "4a", 0, 0, 0], ["Rh", "4b", 0.5, 0.5, 0.5], ["O", "24e", 0.2652, 0, 0]], "relaxed_in": "r²SCAN", "starting_structure": "a calculated one from the Alexandria database"}, "ground_state": {"method": "r²SCAN", "program": "dft", "energy_above_hull_meV_per_atom": 0, "magnetic_order": "ferromagnetic"}, "notes_on_the_results": {"notes": ["An oxide or a halide without a gap is often a false metal, whose couplings can be far from the real crystal's.", "In this calculation it is a metal. The moment on O (0.14 μB) counts as induced, and not as a spin. Induced moments are by Hirshfeld's partitioning.", "All of one atom's couplings add up to: Rh +84.1 meV. The model fades them out between 12 and 24 Å, and each sum is of the faded ones, though the chief couplings are given whole.", "In the model this order is stable against every small turn, so no spiral, canting or other order lies lower.", "The magnons are from linear spin-wave theory without anisotropy. The higher magnons would be broadened by the electrons' spin flips.", "The response is on a k-mesh of 729 points, with a smearing of 0.1 eV.", "A metal's distant couplings converge slowly. In our test on 142 metals of up to 16 atoms, by the force theorem, a k-mesh 1.5 times as fine, with the couplings faded out by 36 Å, changed the mean-field temperature by a median 1%. It changed those stiffnesses and magnon speeds that we would give as values by a median 3%, and one in ten by over 14%, and it reversed the order's stability against small turns in 9 of the metals.", "The remaining notes are on the crystal's structure and ground state.", "The Rh ions lie on a symmetry axis and, by a rough count from the net moment, may have their d level partly filled. Uniform strains that split it led to no clearly lower state, but no run started from a Jahn–Teller distortion that alternates from ion to ion. So r²SCAN could have missed a gap that needs such a distortion, or an order of the orbitals or charges.", "The ground state leaves out spin–orbit coupling, which is strong on Rh, and can change or remove the moments, and with them the order and any gap."]}, "run_times": {"this_property": ["r²SCAN single point with exchange couplings (10 atoms, 9×9×9 k-mesh, spin-polarised): 3.7 min on 4 vCPUs (Intel Xeon).", "UppASD, classical Heisenberg Monte Carlo temperature scan with the model's ground state and spin waves (1 spin and 190 couplings per cell, supercells of some thousands of spins): 3.0 min on 2 vCPUs (AMD EPYC).", "Together these used 21 vCPU-minutes."]}}